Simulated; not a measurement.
{"formula": "Sr2Ca2Pt3", "space_group": "R-3m", "property": "plasma frequency and Fermi velocity", "method": {"name": "r²SCAN", "program": "The DFT code and BoltzTraP2 26.3.1", "known_error": "In our tests on 28 metals, its plasma frequencies missed the measured ones by 13% in the median and were mostly too high, most of all in the magnets Fe and FeSn, at 1.7 and 2.6 times the measured."}, "notes": ["BoltzTraP2 interpolated the bands from 826 irreducible k-points. The sums over the Fermi surface are at 300 K, without spin–orbit coupling. The plasma frequency is Drude's, unscreened. All electrons are taken to have one mean free path λ, which isn't calculated. Correlations that make electrons heavier are left out."], "structure": {"cell": {"a": 4.968, "c": 25.451}, "sites": [["Sr", "6c", 0, 0, 0.1224], ["Ca", "6c", 0, 0, 0.3712], ["Pt", "3a", 0, 0, 0], ["Pt", "6c", 0, 0, 0.2543]], "relaxed_in": "r²SCAN", "starting_structure": "a calculated one from the Alexandria database"}, "values": {"plasma_frequency_eV": 2.26, "rms_fermi_velocity_1e5_m_per_s": 4.09, "resistivity_times_mean_free_path_1e-16_ohm_m2": 41.9, "lowest_plasma_frequency_eV": 2.23, "highest_plasma_frequency_eV": 2.32, "resistivity_times_mean_free_path_along_best_axis_1e-16_ohm_m2": 40.9, "resistivity_times_mean_free_path_along_worst_axis_1e-16_ohm_m2": 42.5}, "ground_state": {"method": "r²SCAN", "program": "dft", "energy_above_hull_meV_per_atom": 59, "magnetic_order": "none"}, "notes_on_the_results": {"notes": ["The plasma frequency is 2.23 eV in the ab plane and 2.32 along c, with a root mean square of 2.26. On their own k-mesh, these sums have 0.30 states per eV and atom at the Fermi level.", "The resistivity times λ is 42.5 × 10⁻¹⁶ Ω m² in the ab plane and 40.9 along c, with a harmonic mean of 41.9."]}, "run_times": {"this_property": ["r²SCAN single point with band energies, 2 runs (7 atoms, 256 k-points): 17 s (bands at 58 k-points) and 22 s (bands at 132 k-points) on 4 vCPUs (AMD EPYC).", "r²SCAN single point with band energies, 5 runs (7 atoms, 256 k-points): from 9 s (bands at 396 k-points) to 14 s (bands at 826 k-points) on 16 vCPUs (AMD EPYC), summing to 55 s.", "BoltzTraP2, band interpolation and Boltzmann transport, 4 runs (7 atoms, 3 bands): from 4 s (58 irreducible k-points) to 8 s (826 irreducible k-points) on 4 vCPUs (AMD EPYC), summing to 20 s.", "Together these used 19 vCPU-minutes."]}}